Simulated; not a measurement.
{"formula": "Mn6CoIr", "space_group": "Amm2", "property": "Bader charges", "method": {"name": "r²SCAN, with Bader's analysis of the density", "program": "our DFT code", "known_error": "In our tests on over 100 crystals, our DFT code's and VASP's mean charges of an element differed by 0.01 e in the median, and by about 0.3 e at most, in perchlorates, where our DFT code's match a calculation with all the electrons."}, "notes": ["Sites are numbered by element in the order of the structure's list, and are given only where an element's atoms differ by 0.05 e or more.", "A Bader charge is not an oxidation state: in a salt it's usually smaller, and in an alloy it also counts how the atoms share the space.", "Our own script averages the atoms' charges, and gives any maximum of the density on a bond between two like atoms of a non-metal or metalloid to those atoms.", "Electrons between the atoms, as in an electride, count as an atom's unless the density has a maximum there.", "The values leave out spin–orbit coupling.", "The remaining notes are on the crystal's structure and ground state.", "r²SCAN puts the magnetic metals Cr, Fe and Co too low in energy beside many of their compounds, so one that has been made can seem unstable, most of all where that element is among its competing phases.", "r²SCAN can give a metal moments that are too large, or that the real one lacks, and can choose the wrong order.", "r²SCAN's large moments on Mn made several metals' volumes over 5% too large in our tests."], "caution": "The crystal's structure or ground state is in some doubt; see the notes after the results.", "structure": {"cell": {"a": 4.354, "b": 5.634, "c": 8.869}, "sites": [["Mn", "2a", 0, 0, 0], ["Mn", "2b", 0.5, 0, 0.3161], ["Mn", "4d", 0, 0.2411, 0.2645], ["Mn", "4e", 0.5, 0.2493, 0.5538], ["Co", "2a", 0, 0, 0.5257], ["Ir", "2b", 0.5, 0, 0.7992]], "relaxed_in": "r²SCAN", "starting_structure": "a calculated one from the Open Quantum Materials Database"}, "values": {"mean_charges_e": {"Mn": 0.35, "Co": -0.48, "Ir": -1.64}, "charges_of_unlike_sites_e": {"Mn1": 0.27, "Mn2": 0.23, "Mn3": 0.4, "Mn4": 0.41}, "mean_basin_volumes_Å3": {"Mn": 12.3, "Co": 14.2, "Ir": 21.0}}, "ground_state": {"method": "r²SCAN", "program": "our DFT code", "energy_above_hull_meV_per_atom": 46, "magnetic_order": "ferrimagnetic", "kind_of_order_is_decided_in_this_method": false}, "notes_on_the_results": {"notes": ["The remaining notes are on the crystal's structure and ground state.", "The crystal's relaxation began in space group P-6m2 with 8 atoms in the primitive cell, and didn't keep that symmetry.", "The magnetic order is undecided, since the runs disagree on how the lowest states rank.", "A non-collinear magnetic order, of which none was calculated, is likely to be lower."]}, "run_times": {"this_property": ["Our DFT code, r²SCAN single point with Bader charges (8 atoms, 768 k-points, spin-polarised): 45 s on 16 vCPUs (AMD EPYC)."]}}